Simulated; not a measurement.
{"formula": "Bi3O4Br", "space_group": "Pnna", "property": "effective masses", "method": {"name": "r²SCAN without spin–orbit coupling or phonons, as the bare bands' conductivity masses, averaged over each edge's carriers at 300 K", "program": "The DFT code and BoltzTraP2 26.3.1"}, "notes": ["A carrier's mass is the harmonic mean over directions.", "The distance to the next band is the least at one k-point, among the states within 0.1 eV of the edge.", "Spin–orbit coupling on its heavy atoms can change the masses markedly.", "Coordinates of k are in the reciprocal axes of the conventional cell.", "The remaining notes are on the crystal's structure and ground state.", "With spin–orbit coupling a gap in r²SCAN is usually too narrow, so it needn't be nearer the real one than the gap without."], "caution": "Some of these results are doubtful; see the notes after them.", "structure": {"cell": {"a": 5.755, "b": 19.218, "c": 5.743}, "sites": [["Bi", "4c", 0.25, 0, 0.2012], ["Bi", "8e", 0.1979, 0.1412, 0.7039], ["O", "8e", 0.0222, 0.59, 0.961], ["O", "8e", 0.0769, 0.0629, 0.9306], ["Br", "4d", 0.2203, 0.25, 0.25]], "relaxed_in": "r²SCAN", "starting_structure": "a measured one from the Crystallography Open Database"}, "values": {"electron_mass_mₑ": 0.38, "electron_masses_by_direction_mₑ": {"along a": 0.32, "along c": 0.35, "along b": 0.51}, "electron_density_of_states_mass_mₑ": 0.37, "effective_density_of_conduction_states_at_300_K_per_cm3": 5.8e+18, "conduction_bottom_at": "Γ", "distance_to_the_next_conduction_band_eV": 0.06, "hole_mass_mₑ": 4.7, "hole_masses_by_direction_mₑ": {"along c": 3.0, "along a": 3.6, "along b": 30}, "hole_density_of_states_mass_mₑ": 5.6, "effective_density_of_valence_states_at_300_K_per_cm3": 3.4e+20, "valence_top_at": "zone-boundary point k = (0, 0, 0.5)", "distance_to_the_next_valence_band_eV": 0.0}, "ground_state": {"method": "r²SCAN", "program": "dft", "energy_above_hull_meV_per_atom": 4, "magnetic_order": "none"}, "notes_on_the_results": {"notes": ["Two bands meet at the valence top, to within 5 meV.", "HSE06 puts the valence top at Γ, so the holes' masses may differ from these.", "The remaining notes are on the crystal's structure and ground state.", "The ground state's band edges weren't searched for again with spin–orbit coupling, so its gap with that may be too wide.", "Without spin–orbit coupling, a wide gap in r²SCAN of an oxide of Bi is typically within about 10% of the measured edge of absorption."], "on_the_method": {"known_error": "We have no test on bands as narrow as its holes', whose masses depend strongly on the functional, and whose real carriers often hop as small polarons."}}, "run_times": {"this_property": ["r²SCAN single point with band energies, 6 runs (32 atoms, 16 k-points): from 20 s (bands at 27 k-points) to 71 s (bands at 320 k-points) on 16 vCPUs (AMD EPYC), summing to 5.0 min.", "r²SCAN single point with band energies (32 atoms, 16 k-points, bands at 1 k-point): 22 s on 4 vCPUs (AMD EPYC).", "BoltzTraP2, band interpolation and Boltzmann transport (32 atoms, 12 bands, 345 irreducible k-points): 12 s on 4 vCPUs (AMD EPYC).", "Together these used 82 vCPU-minutes."]}}